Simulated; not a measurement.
{"formula": "NaAgSnSe3", "space_group": "P2_1/m", "property": "relaxed structure and formation energy", "method": {"name": "r²SCAN+rVV10", "program": "dft"}, "notes": ["A learned potential took the relaxation's first steps, and DFT finished it. No distortion of lower symmetry was looked for, except any that an order of spins or orbitals brings, so the crystal may be unstable against one.", "The values with spin–orbit coupling rest on a further run, with no atom moved. All the others leave it out.", "The hull is built from a list of measured and predicted phases of these elements, in the same method. Most of those were relaxed by a learned potential and then loosely by DFT, which in a few left the potential's cell as it was.", "In our tests the cohesive energies of 22 transition metals missed by 0.4 eV per atom on average, and a compound carries its elements' errors in proportion.", "A label such as Se1 counts that element's sites, in the structure's order.", "The formation energy is relative to bcc Na, fcc Ag, grey Sn and trigonal Se.", "Our list of phases has no other structure of this formula, so none was compared.", "r²SCAN+rVV10 puts Cu's and Ag's filled d levels too high, so such a compound's gap is typically 0.6 to 1.1 eV too narrow, and can close."], "caution": "Some of these results are doubtful; see the notes after them.", "structure": {"cell": {"a": 7.393, "b": 4.01, "c": 10.375, "beta": 103.79}, "sites": [["Na", "2e", 0.1362, 0.25, 0.1595], ["Ag", "2e", 0.8723, 0.25, 0.4535], ["Sn", "2e", 0.3848, 0.25, 0.8236], ["Se", "2e", 0.0267, 0.25, 0.7085], ["Se", "2e", 0.5202, 0.25, 0.3226], ["Se", "2e", 0.7117, 0.25, 0.0045]], "relaxed_in": "r²SCAN+rVV10", "before_relaxation": {"source": "a calculated one from the Alexandria database", "space_group": "P2_1/m", "cell": {"a": 7.688, "b": 4.077, "c": 10.658, "beta": 105.4}, "sites": [["Na", "2e", 0.1459, 0.25, 0.1697], ["Ag", "2e", 0.8766, 0.25, 0.4491], ["Sn", "2e", 0.3761, 0.25, 0.829], ["Se", "2e", 0.023, 0.25, 0.7059], ["Se", "2e", 0.5349, 0.25, 0.3142], ["Se", "2e", 0.7089, 0.25, 0.0026]]}}, "values": {"formation_energy_eV_per_atom": -0.576, "energy_above_hull_meV_per_atom": 41, "cohesive_energy_eV_per_atom": 3.22, "band_gap_eV": 0.18, "gap_is_direct": true, "least_direct_gap_eV": 0.18, "density_g_per_cm3": 5.41, "volume_Å3_per_atom": 24.9, "magnetic_order": "none", "formation_energy_with_spin_orbit_eV_per_atom": -0.573, "band_gap_with_spin_orbit_eV": 0.17, "least_direct_gap_with_spin_orbit_eV": 0.17, "dimensions_of_bonding": 3, "is_polar": false, "nearest_neighbours_Å": {"Ag–Se": 2.62, "Sn–Se": 2.63, "Na–Se": 2.85}, "neighbours": {"Na": "6 Se at 2.85 to 3.17 Å [NaSe₆ octahedron, uneven bonds, angles 76 to 101°]", "Ag": "4 Se (1 at 2.62, 1 at 2.63 and 2 at 2.83 Å) and 2 Ag at 2.77 Å [AgSe₄, with angles of 90, 94, 119 and 131°]", "Sn": "6 Se at 2.63 to 2.88 Å [SnSe₆ octahedron, angles 83 to 96°]", "Se1": "3 Ag (1 at 2.62 and 2 at 2.83 Å), 1 Sn at 2.63 Å and 2 Na at 2.85 Å", "Se2": "1 Ag at 2.63 Å, 2 Sn at 2.71 Å and 1 Na at 2.94 Å", "Se3": "3 Sn (1 at 2.68 and 2 at 2.88 Å) and 3 Na (2 at 3.02 and 1 at 3.17 Å)"}, "shortest_distances_of_other_pairs_Å": {"Ag–Sn": 3.65, "Na–Na": 3.98, "Na–Ag": 3.99}, "lowest_mixture_of_other_formulas": [{"formula": "Na2SnSe3", "space_group": "C2/c", "share_of_atoms": 0.5, "formation_energy_eV_per_atom": -0.949, "structure_is_by_analogy": true}, {"formula": "Ag8SnSe6", "space_group": "Pmn2_1", "share_of_atoms": 0.312, "formation_energy_eV_per_atom": -0.191, "structure_is_from": "the Materials Project"}, {"formula": "SnSe2", "space_group": "P-3m1", "share_of_atoms": 0.188, "formation_energy_eV_per_atom": -0.443, "structure_is_from": "the Materials Project"}], "energy_above_that_mixture_meV_per_atom": 41}, "notes_on_the_results": {"notes": ["With a gap as narrow as this crystal's, r²SCAN+rVV10 can put the wrong valley lowest, as it does in Ge.", "Through its 6 Se, Na shares edges with 4 Na, 1 Ag and 5 Sn, and corners with 5 Ag and 3 Sn. Through its 4 Se, Ag shares edges with 1 Na, 2 Ag and 2 Sn, and corners with 5 Na, 2 Ag (Ag–Se–Ag 90°) and 1 Sn. Through its 6 Se, Sn shares edges with 5 Na, 2 Ag and 4 Sn, and corners with 3 Na and 1 Ag.", "No moments survive from a start with parallel spins.", "The band gap is direct, at Γ.", "Spin–orbit coupling changes the gap by at most a third, and on average narrows the direct gaps by under a third of the least one, so the bands are taken not to be inverted by it."], "on_the_method": {"known_error": "On compounds with a large volume per atom in our tests, it missed measured formation enthalpies by 0.06 eV per atom and volumes by 1.7% on average. Its competing phases and elements may have used any of our builds. Put on one zero, their energies agreed within 0.13 meV per atom in nine of ten, but about one magnetic run in fifty ended in another state."}}, "run_times": {"relaxation_and_ground_state": ["The learned potential PET-MAD, first guess at the structure, which DFT may not use (12 atoms): 17 s on 4 vCPUs (AMD EPYC).", "r²SCAN+rVV10 single point, 4 runs (12 atoms): from 13 s (48 k-points, light settings) to 86 s (30 k-points, spin-polarised) on 4 vCPUs (Intel Xeon), summing to 3.4 min.", "r²SCAN+rVV10 single point, 2 runs (12 atoms): 12 s (144 k-points) and 12 s (140 k-points) on 16 vCPUs (Intel Xeon).", "r²SCAN+rVV10 relaxation (12 atoms, 60 k-points, 7 steps): 20 s on 16 vCPUs (Intel Xeon).", "r²SCAN+rVV10 single point with band energies, 2 runs (12 atoms, 80 k-points): 12 s (bands at 43 k-points) and 30 s (bands at 150 k-points) on 16 vCPUs (Intel Xeon).", "r²SCAN+rVV10+SOC single point with band energies, 2 runs (12 atoms, 48 k-points): 19 s (with a search for the band edges over many further k-points) and 28 s (bands at 11 k-points) on 16 vCPUs (Intel Xeon).", "Together these used 50 vCPU-minutes."]}}